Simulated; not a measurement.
{"formula": "C14H16N14Zn", "space_group": "C2/m", "property": "band gap under pressure", "method": {"name": "r²SCAN+rVV10, from cells of slightly less and more volume with the shape and atoms relaxed, at 0 K", "program": "dft", "known_error": "In our tests of r²SCAN on nine mostly stiff crystals without moments, the gap's dE/d ln V was on average 1.0 eV from the measured one and its dE/dP 7 meV per GPa, though a soft crystal's error per GPa can be many times that."}, "notes": ["Its molecules, chains or layers are only weakly bound to one another, so the modulus, and any slope per GPa, is rough.", "The remaining notes are on the crystal's structure and ground state.", "r²SCAN makes azides too stable beside N₂. So an azide can seem stable though the real one would release energy by giving off N₂.", "The gap in r²SCAN+rVV10 is typically 20 to 30% too narrow, by our tests."], "caution": "Some of these results are doubtful; see the notes after them.", "structure": {"cell": {"a": 16.014, "b": 9.037, "c": 6.915, "beta": 109.72}, "sites": [["Zn", "2a", 0, 0, 0], ["C", "4i", 0.2841, 0, 0.9599], ["C", "8j", 0.0943, 0.192, 0.7516], ["C", "8j", 0.1243, 0.2786, 0.0586], ["C", "8j", 0.1466, 0.3131, 0.7639], ["N", "4i", 0.0783, 0, 0.3205], ["N", "4i", 0.1566, 0, 0.3883], ["N", "4i", 0.234, 0, 0.4602], ["N", "8j", 0.0812, 0.171, 0.9364], ["N", "8j", 0.1651, 0.3674, 0.9599], ["H", "4i", 0.2252, 0, 1.005], ["H", "4i", 0.265, 0, 0.7928], ["H", "8j", 0.0658, 0.1196, 0.6225], ["H", "8j", 0.1286, 0.2956, 0.2162], ["H", "8j", 0.174, 0.3641, 0.6572]], "relaxed_in": "r²SCAN+rVV10", "starting_structure": "a measured one from the Crystallography Open Database"}, "values": {"gap_slope_with_pressure_meV_per_GPa": -1.5, "gap_slope_with_log_volume_eV": 0.03, "least_direct_gap_slope_with_log_volume_eV": -0.02, "hydrostatic_bulk_modulus_GPa": 20.4}, "ground_state": {"method": "r²SCAN+rVV10", "program": "dft", "energy_above_hull_meV_per_atom": 251, "band_gap_eV": 3.74, "magnetic_order": "none"}, "notes_on_the_results": {"notes": ["With 2% less and more volume (steps of 0.02 in ln V), and the shape and atoms relaxed, the pressure changes by +0.44 and −0.38 GPa, which is a bulk modulus of 20.4 GPa. Each 1% of volume changes a by 0.53%, b by 0.04% and c by 0.37%, and the angles too.", "The r²SCAN+rVV10 gap changes by −2 meV when squeezed and by −1 meV when stretched, so dE/d ln V is 0.03 eV and dE/dP is −1.5 meV per GPa. The two sides differ, so that slope is rough.", "The least direct gap changes by −1 meV when squeezed and by −2 meV when stretched, so its dE/d ln V is −0.02 eV and its dE/dP is 1.0 meV per GPa. The two sides differ, so that slope is rough.", "Its elastic constants didn't settle whether the structure is mechanically stable, and these results are for it with its symmetry kept.", "A slope of under 1 eV in the volume is within the method's error, so even its sign is unsure."]}, "run_times": {"this_property": ["r²SCAN+rVV10 relaxation in a fixed cell, 7 runs (45 atoms, 80 k-points): from 16 s (1 step) to 51 s (8 steps) on 16 vCPUs (AMD EPYC), summing to 3.9 min.", "r²SCAN+rVV10 single point with band energies, 3 runs (45 atoms, 24 k-points): from 10 s (bands at 34 k-points) to 14 s (bands at 32 k-points) on 16 vCPUs (AMD EPYC), summing to 36 s.", "Together these used 71 vCPU-minutes."]}}